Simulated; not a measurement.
{"formula": "Y2MgHfO6", "space_group": "R3", "property": "electric field gradients and quadrupole couplings", "method": {"name": "r²SCAN", "program": "dft", "known_error": "In our tests on 74 crystals, 83 quadrupole couplings of various elements lay typically 10% from the measured ones, and within 25% four times in five, though small ones can be far off."}, "notes": ["The gradients are for atoms at rest. Vzz is the tensor's principal value of largest size. A coupling is the size of eQVzz/h, for the isotope's tabulated quadrupole moment Q (Stone, IAEA, INDC(NDS)-0833, 2021). A site's number counts its element's sites in the structure's order.", "Spin–orbit coupling is left out, which can move the gradients at and beside Hf. In our tests it moved some heavy elements' by next to nothing, and Bi's in Bi₂Se₃ by over half.", "The remaining notes are on the crystal's structure and ground state.", "The gap in r²SCAN is typically 20 to 30% too narrow, by our tests."], "caution": "Some of these results are doubtful; see the notes after them.", "values": {"sites": {"Y1": {"Vzz_1e21_V_per_m2": 7.65, "asymmetry": 0.0}, "Y2": {"Vzz_1e21_V_per_m2": 9.19, "asymmetry": 0.0}, "Mg": {"Vzz_1e21_V_per_m2": 0.48, "asymmetry": 0.0, "Vzz_axis": "along c", "isotope": "25Mg", "quadrupole_coupling_size_MHz": 2.29, "highest_NQR_line_MHz": 0.687}, "Hf": {"Vzz_1e21_V_per_m2": 8.1, "asymmetry": 0.0, "isotope": "177Hf", "quadrupole_coupling_size_MHz": 660, "highest_NQR_line_MHz": 141}, "O1": {"Vzz_1e21_V_per_m2": 0.9, "asymmetry": 0.89, "isotope": "17O", "quadrupole_coupling_size_MHz": 0.555, "highest_NQR_line_MHz": 0.149}, "O2": {"Vzz_1e21_V_per_m2": -1.36, "asymmetry": 0.6, "isotope": "17O", "quadrupole_coupling_size_MHz": 0.84, "highest_NQR_line_MHz": 0.238}}}, "structure": {"cell": {"a": 5.545, "c": 14.296}, "sites": [["Y", "3a", 0, 0, 0], ["Y", "3a", 0, 0, 0.4987], ["Mg", "3a", 0, 0, 0.7194], ["Hf", "3a", 0, 0, 0.2182], ["O", "9b", 0.0606, 0.3505, 0.2851], ["O", "9b", 0.0621, 0.7025, 0.7861]], "relaxed_in": "r²SCAN", "starting_structure": "a calculated one from the Alexandria database"}, "ground_state": {"method": "r²SCAN", "program": "dft", "energy_above_hull_meV_per_atom": 66, "magnetic_order": "none"}, "notes_on_the_results": {"notes": ["Where the asymmetry is near 1, Vzz's sign and axis say little."]}, "run_times": {"this_property": ["r²SCAN single point with electric field gradients (10 atoms, 7×7×7 k-mesh): 13 s on 4 vCPUs (AMD EPYC)."]}}